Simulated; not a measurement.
{"formula": "MoSe2", "space_group": "R3m", "property": "electric field gradients and quadrupole couplings", "method": {"name": "r²SCAN+rVV10", "program": "dft", "known_error": "In our tests on 74 crystals, 83 quadrupole couplings of various elements lay typically 10% from the measured ones, and within 25% four times in five, though small ones can be far off."}, "notes": ["The gradients are for atoms at rest. Vzz is the tensor's principal value of largest size. A coupling is the size of eQVzz/h, for the isotope's tabulated quadrupole moment Q (Stone, IAEA, INDC(NDS)-0833, 2021). A site's number counts its element's sites in the structure's order."], "caution": "The crystal's structure or ground state is in some doubt; see the notes after the results.", "values": {"sites": {"Mo": {"Vzz_1e21_V_per_m2": -7.05, "asymmetry": 0.0, "Vzz_axis": "along c", "isotope": "95Mo", "quadrupole_coupling_size_MHz": 3.75, "highest_NQR_line_MHz": 1.12}, "Se1": {"Vzz_1e21_V_per_m2": -10.7, "asymmetry": 0.0}, "Se2": {"Vzz_1e21_V_per_m2": -10.3, "asymmetry": 0.0}}}, "structure": {"cell": {"a": 3.308, "c": 19.604}, "sites": [["Mo", "3a", 0, 0, 0], ["Se", "3a", 0, 0, 0.2489], ["Se", "3a", 0, 0, 0.4178]], "relaxed_in": "r²SCAN+rVV10", "starting_structure": "a calculated one from the Open Quantum Materials Database"}, "ground_state": {"method": "r²SCAN+rVV10", "program": "dft", "energy_above_hull_meV_per_atom": 0, "magnetic_order": "none"}, "notes_on_the_results": {"notes": ["By Löwdin's projections, Mo's d orbitals hold 5.24 electrons, and dxy + dx²−y² − (dxz + dyz)/2 − dz² is +0.01, with z along the axis of Vzz. These counts move charge from anions to cations, so they compare only between sites with like neighbours, and to about 0.03 electron. A positive imbalance makes Vzz more positive, but uneven p orbitals, which aren't counted, often outweigh it.", "The remaining notes are on the crystal's structure and ground state.", "At its size, the gap in r²SCAN+rVV10 is typically 20 to 40% too narrow, by our tests, and can be under half the real one."]}, "run_times": {"this_property": ["r²SCAN+rVV10 single point with electric field gradients (3 atoms, 722 k-points): 9 s on 4 vCPUs (AMD EPYC).", "r²SCAN+rVV10 single point (3 atoms, 722 k-points): 10 s on 4 vCPUs (AMD EPYC).", "Together these used 76 vCPU-seconds."]}}